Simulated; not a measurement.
{"formula": "HfCo6Zn6", "space_group": "Immm", "property": "electric field gradients and quadrupole couplings", "method": {"name": "r²SCAN", "program": "dft", "known_error": "In our tests on 74 crystals, none a known magnet or with a U, 83 quadrupole couplings lay typically 10% from the measured ones, but small ones can be far off, and in four salts with nearly degenerate d orbitals Fe's Mössbauer splittings were mostly 1.6 to 3 times too large."}, "notes": ["The gradients are for atoms at rest. Vzz is the tensor's principal value of largest size. A coupling is the size of eQVzz/h, for the isotope's tabulated quadrupole moment Q (Stone, IAEA, INDC(NDS)-0833, 2021). A site's number counts its element's sites in the structure's order.", "Spin–orbit coupling is left out, which can move the gradients at and beside Hf. In our tests it moved some heavy elements' by next to nothing, and Bi's in Bi₂Se₃ by over half.", "The gradients are those of the magnetic state, whose order, uneven filling of the orbitals or slight distortion can give a site a gradient or an asymmetry that the structure's symmetry forbids. Where it makes a site's atoms differ, the largest is given. An NQR line leaves out the hyperfine field of that order, which would split it.", "The remaining notes are on the crystal's structure and ground state.", "r²SCAN puts the magnetic metals Cr, Fe and Co too low in energy beside many of their compounds, so one that has been made can seem unstable, most of all where that element is among its competing phases.", "r²SCAN can give a metal moments that are too large, or that the real one lacks, and can choose the wrong order."], "caution": "Some of these results are doubtful; see the notes after them.", "values": {"sites": {"Hf": {"Vzz_1e21_V_per_m2": -6.5, "asymmetry": 0.96, "isotope": "177Hf", "quadrupole_coupling_size_MHz": 530, "highest_NQR_line_MHz": 102}, "Co1": {"Vzz_1e21_V_per_m2": -0.72, "asymmetry": 0.79, "Vzz_axis": "along a", "isotope": "59Co", "quadrupole_coupling_size_MHz": 7.33, "highest_NQR_line_MHz": 1.47}, "Co2": {"Vzz_1e21_V_per_m2": 0.9, "asymmetry": 0.94, "Vzz_axis": "at 71° to its shortest bond (to Co)", "isotope": "59Co", "quadrupole_coupling_size_MHz": 9.18, "highest_NQR_line_MHz": 1.78}, "Zn1": {"Vzz_1e21_V_per_m2": 6.09, "asymmetry": 0.27, "isotope": "67Zn", "quadrupole_coupling_size_MHz": 18.0, "highest_NQR_line_MHz": 5.32}, "Zn2": {"Vzz_1e21_V_per_m2": -7.18, "asymmetry": 0.59, "isotope": "67Zn", "quadrupole_coupling_size_MHz": 21.2, "highest_NQR_line_MHz": 5.99}, "Zn3": {"Vzz_1e21_V_per_m2": -8.63, "asymmetry": 0.42, "isotope": "67Zn", "quadrupole_coupling_size_MHz": 25.4, "highest_NQR_line_MHz": 7.4}}}, "structure": {"cell": {"a": 4.805, "b": 8.423, "c": 8.372}, "sites": [["Hf", "2a", 0, 0, 0], ["Co", "4h", 0, 0.2673, 0.5], ["Co", "8k", 0.25, 0.25, 0.25], ["Zn", "4g", 0, 0.3356, 0], ["Zn", "4i", 0, 0, 0.3472], ["Zn", "4j", 0.5, 0, 0.1937]], "relaxed_in": "r²SCAN", "starting_structure": "a calculated one from the Alexandria database"}, "ground_state": {"method": "r²SCAN", "program": "dft", "energy_above_hull_meV_per_atom": 26, "magnetic_order": "ferromagnetic"}, "notes_on_the_results": {"notes": ["At Co2, a coarser mesh of k-points changes the gradient by 6%.", "By Löwdin's projections, Co1's d orbitals hold 7.86 electrons, and dxy + dx²−y² − (dxz + dyz)/2 − dz² is −0.06, with z along the axis of Vzz; Co2's d orbitals hold 7.89 electrons, and dxy + dx²−y² − (dxz + dyz)/2 − dz² is −0.05, with z along the axis of Vzz. These counts move charge from anions to cations, so they compare only between sites with like neighbours, and to about 0.03 electron. A positive imbalance makes Vzz more positive, but uneven p orbitals, which aren't counted, often outweigh it.", "At Hf, Zn1, Zn2 and Zn3, a coarser mesh of k-points may change the gradient by up to a quarter, or by 0.04 × 10²¹ V/m² where it is small.", "Where the asymmetry is near 1, Vzz's sign and axis say little."]}, "run_times": {"this_property": ["r²SCAN single point with electric field gradients, 2 runs (13 atoms, spin-polarised): 69 s (500 k-points) and 1.9 min (1,215 k-points) on 16 vCPUs (Intel Xeon).", "r²SCAN single point (13 atoms, 500 k-points, spin-polarised): 74 s on 16 vCPUs (Intel Xeon).", "Together these used 69 vCPU-minutes."]}}